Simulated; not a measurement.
{"series": "A molecule breaks one of a surface atom's bonds (the proton's relay: none; the surface: Si(100)-(2×1), with one H on each dimer atom; the site: 1; the bond: to *SiH (a dimer bond); the atom's end groups: H; the atom's bonds to the solid: 3; the atom's replaced neighbours: 1 Ge)", "what_changes": "the etchant", "about": "These values are gathered from the members' own records, and the series may have further members that aren't given here. A pair of members is compared in the methods that have both. The methods disagree on it if two put it in opposite orders, each by more than any stated margin, and it's otherwise too close to tell if one is within that margin. Signs are counted likewise. A percentage is null where the mean size is within the margin. Agreement between methods doesn't show that they're right.", "quantities": [{"quantity": "the reaction energy, in eV", "methods_and_checks": ["Plane-wave PAW DFT on slabs in the DFT code, with no zero-point terms. A learned potential proposed the structures, r²SCAN+rVV10 converged them, and any other method is a single point on those. Where 17 saddles from the same search were set against experiments, mostly for small molecules on silicon and metals, r²SCAN+rVV10's energy from the gas was off by 0.38 eV on average (70% of their mean size), and too low in 16. Against seven measured activation energies of eliminations from silanes, halodisilanes and germanes in the gas, r²SCAN+rVV10 with zero-point terms was off by 0.18 eV on average (8%), and missed our mark on the changes between like reactions (0.28 eV off, or about 100% of their mean size). On those molecules ωB97M-V (7%) and CCSD(T) (5%) met our marks. The highest step of one atom's removal didn't predict the measured activation energies of eight whole etches of Si and SiO₂, and missed our mark. Three of those, all by halogens or their atoms, had a stage for which no path to a stable product was found, and the other five were off by 0.8 eV on average (about 80%). RPBE has no dispersion term, so can put a state that dispersion binds, as it does a large adsorbed molecule, far too high. The methods' agreement is therefore also counted without it."], "members": [{"member": "F₂", "note": "Its own record lists a doubt. A search for the etchant's first reaction there has a record of its own. It's to the lowest product found. The first search's product gives -7.88 eV in r²SCAN+rVV10.", "r²SCAN+rVV10": -7.95, "HSE06-D3(BJ)": -7.78, "rev-vdW-DF2": -7.58, "RPBE": -6.99, "ωB97M-V": -8.08}, {"member": "HCl", "note": "Its own record lists a doubt.", "r²SCAN+rVV10": -0.96, "HSE06-D3(BJ)": -0.95, "rev-vdW-DF2": -0.9, "RPBE": -0.44, "ωB97M-V": -1.04}, {"member": "H₂O₂", "note": "Its own record lists a doubt. A search for the etchant's first reaction there has a record of its own.", "r²SCAN+rVV10": -5.31, "HSE06-D3(BJ)": -5.16, "rev-vdW-DF2": -5.0, "RPBE": -4.34, "ωB97M-V": -5.37}], "agreement": {"margin": 0.03, "all methods but RPBE": {"on_each_member's_sign": {"agree": 3, "disagree": 0}, "on_each_pair's_order": {"agree": 3, "disagree": 0}}, "all methods": {"on_each_member's_sign": {"agree": 3, "disagree": 0}, "on_each_pair's_order": {"agree": 3, "disagree": 0}}, "HSE06-D3(BJ) against r²SCAN+rVV10": {"on_each_member's_sign": {"agree": 3, "disagree": 0}, "on_each_pair's_order": {"agree": 3, "disagree": 0}, "mean_difference": 0.11, "mean_absolute_difference_as_percent_of_the_mean_size": 2.3, "mean_absolute_difference_in_changes_between_members_as_percent_of_their_mean_size": 2.3}, "rev-vdW-DF2 against r²SCAN+rVV10": {"on_each_member's_sign": {"agree": 3, "disagree": 0}, "on_each_pair's_order": {"agree": 3, "disagree": 0}, "mean_difference": 0.247, "mean_absolute_difference_as_percent_of_the_mean_size": 5.2, "mean_absolute_difference_in_changes_between_members_as_percent_of_their_mean_size": 4.4}, "ωB97M-V against r²SCAN+rVV10": {"on_each_member's_sign": {"agree": 3, "disagree": 0}, "on_each_pair's_order": {"agree": 3, "disagree": 0}, "mean_difference": -0.09, "mean_absolute_difference_as_percent_of_the_mean_size": 1.9, "mean_absolute_difference_in_changes_between_members_as_percent_of_their_mean_size": 1.0}, "RPBE against r²SCAN+rVV10": {"on_each_member's_sign": {"agree": 3, "disagree": 0}, "on_each_pair's_order": {"agree": 3, "disagree": 0}, "mean_difference": 0.817, "mean_absolute_difference_as_percent_of_the_mean_size": 17.2, "mean_absolute_difference_in_changes_between_members_as_percent_of_their_mean_size": 6.4}}}, {"quantity": "the adsorption energy, in eV", "methods_and_checks": ["Plane-wave PAW DFT on slabs in the DFT code, with no zero-point terms. A learned potential proposed the structures, r²SCAN+rVV10 converged them, and any other method is a single point on those. Where 17 saddles from the same search were set against experiments, mostly for small molecules on silicon and metals, r²SCAN+rVV10's energy from the gas was off by 0.38 eV on average (70% of their mean size), and too low in 16. Against seven measured activation energies of eliminations from silanes, halodisilanes and germanes in the gas, r²SCAN+rVV10 with zero-point terms was off by 0.18 eV on average (8%), and missed our mark on the changes between like reactions (0.28 eV off, or about 100% of their mean size). On those molecules ωB97M-V (7%) and CCSD(T) (5%) met our marks. The highest step of one atom's removal didn't predict the measured activation energies of eight whole etches of Si and SiO₂, and missed our mark. Three of those, all by halogens or their atoms, had a stage for which no path to a stable product was found, and the other five were off by 0.8 eV on average (about 80%). RPBE has no dispersion term, so can put a state that dispersion binds, as it does a large adsorbed molecule, far too high. The methods' agreement is therefore also counted without it."], "members": [{"member": "HCl", "note": "Its own record lists a doubt.", "r²SCAN+rVV10": -0.14, "rev-vdW-DF2": -0.14, "RPBE": 0.09, "ωB97M-V": -0.15}, {"member": "H₂O₂", "note": "Its own record lists a doubt. A search for the etchant's first reaction there has a record of its own.", "r²SCAN+rVV10": -0.31, "HSE06-D3(BJ)": -0.27, "rev-vdW-DF2": -0.27, "RPBE": 0.14, "ωB97M-V": -0.3}]}]}